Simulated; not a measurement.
{"formula": "TiCrC2", "space_group": "P6_3/mmc", "property": "electric field gradients and quadrupole couplings", "method": {"name": "r²SCAN", "program": "dft", "known_error": "In our tests on 74 crystals, none a known magnet or with a U, 83 quadrupole couplings lay typically 10% from the measured ones, but small ones can be far off, and in four salts with nearly degenerate d orbitals Fe's Mössbauer splittings were mostly 1.6 to 3 times too large."}, "notes": ["The gradients are for atoms at rest. Vzz is the tensor's principal value of largest size. A coupling is the size of eQVzz/h, for the isotope's tabulated quadrupole moment Q (Stone, IAEA, INDC(NDS)-0833, 2021).", "The gradients are those of the magnetic state, whose order, uneven filling of the orbitals or slight distortion can give a site a gradient or an asymmetry that the structure's symmetry forbids. Where it makes a site's atoms differ, the largest is given. An NQR line leaves out the hyperfine field of that order, which would split it.", "The remaining notes are on the crystal's structure and ground state.", "r²SCAN puts the magnetic metals Cr, Fe and Co too low in energy beside many of their compounds, so one that has been made can seem unstable, most of all where that element is among its competing phases."], "caution": "Some of these results are doubtful; see the notes after them.", "structure": {"cell": {"a": 2.941, "c": 9.715}, "sites": [["Ti", "2a", 0, 0, 0], ["Cr", "2c", "1/3", "2/3", 0.25], ["C", "4f", "1/3", "2/3", 0.6326]], "relaxed_in": "r²SCAN", "starting_structure": "a calculated one from the Alexandria database"}, "values": {"sites": {"Ti": {"Vzz_1e21_V_per_m2": 0.84, "asymmetry": 0.1, "Vzz_axis": "along c", "isotope": "49Ti", "quadrupole_coupling_size_MHz": 5.03, "highest_NQR_line_MHz": 1.08}, "Cr": {"Vzz_1e21_V_per_m2": -3.13, "asymmetry": 0.26, "isotope": "53Cr", "quadrupole_coupling_size_MHz": 11.3, "highest_NQR_line_MHz": 5.73}, "C": {"Vzz_1e21_V_per_m2": 0.65, "asymmetry": 0.02}}}, "ground_state": {"method": "r²SCAN", "program": "dft", "energy_above_hull_meV_per_atom": 60, "magnetic_order": "antiferromagnetic"}, "notes_on_the_results": {"notes": ["Among the atoms of Ti, Vzz lies along 2 different directions.", "At Cr and C, a coarser mesh of k-points may change the gradient by up to a quarter, or by 0.04 × 10²¹ V/m² where it is small.", "The remaining notes are on the crystal's structure and ground state.", "DFT often gives a metal weak moments that the real one lacks, so this one's may not be real."]}, "run_times": {"this_property": ["r²SCAN single point with electric field gradients, 2 runs (32 atoms, spin-polarised): 78 s (180 k-points) and 1.9 min (336 k-points) on 16 vCPUs (AMD EPYC)."]}}